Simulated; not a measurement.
{"material": "amorphous SiO₂/largely crystalline HfO₂ with an oxide layer of Tm, at 10.9×10¹⁴ cations/cm²", "family": "thinner and thicker dipole layers between amorphous silica and largely crystalline hafnia", "design": {"dopant": "Tm", "codopant": null, "share": 50, "cations": 12}, "added_cations_1e14_per_cm2": {"Tm": 10.88}, "method": "Learned potentials made this structure. NEP89 quenched the two films, and PET-MAD relaxed them, and then, with every mass set to 25 u, melted the middle of the stack at 5000 K, held it at 3200 K for 4.5 ps, cooled it to 1400 K in 9 ps and then to 100 K, and relaxed it. r²SCAN in our DFT code at 500 eV (PAW, Γ point, dipole correction) then relaxed it for up to 12 steps, towards 0.12 eV/Å. Atoms tagged 0 stayed where the potentials put them, and those tagged 2 moved as one body. The undoped stacks' and crystalline oxides' values were calculated beforehand in our DFT code, with the same PAW files. A threshold shift is the vacuum step of a blank, which is the same stack with a layer of HfO₂, less this stack's. The learned potential is poor for open 4f shells, so it melted Lu in place of Tm, and only the DFT relaxation tells the two apart. There Tm is trivalent, with its 4f electrons held in the core, so their levels are left out of the gap. The blank's layer has as many cations as this one. What HSE06 adds to the blank is taken from a blank with eight. No cell was tested for whether bonds still join the silica to the hafnia.", "check_against_measurements": "At this dose the method failed its check. With La, Al and Y, mean shifts from the blank were 0.37 V off, where predicting no shift gives 0.29, though the three came out in the measured order. From the stack with no layer, which wasn't the check's zero, they were 0.20 V off. The measured values were interpolated or scaled from other doses, and the other elements and quantities are unchecked at this one. No measured shift was compared for Tm.", "limits": "There is no silicon channel, gate metal or fixed charge, and the layer was put at the interface by hand. The potentials have no explicit long-range electrostatics. PET-MAD's energies favour large dipoles more than r²SCAN's do, so it probably exaggerates differences between layers. The slab's free faces can set its gap. The melt's height is fixed by an assumed volume for each oxide, which the added thickness mostly repeats.", "note": "This is one small glass. Its step scatters from glass to glass by 0.6 to 1.2 V, depending on the layer, so only the mean of many is a prediction. A state's shares are as our DFT code divides it among the atoms, and another division would give other shares.", "caution": "Some of these results are doubtful; see the notes after them.", "zero_of_the_shifts": "The blank only adds HfO₂ to HfO₂, which should shift nothing, yet its vacuum step lies 0.41 ± 0.05 V from that of the stack with no layer, for an unknown cause. So the zero of these shifts is unsure by about that much, and those from the blank were mostly more negative than the measured ones. This layer's mean shift is negative from the blank and positive from the stack with no layer, so the calculation doesn't show which way it moves a threshold.", "threshold_shift_of_all_cells_V": {"mean": -0.392, "standard_error": 0.08, "cells": 128, "mean_from_the_stack_with_no_layer": 0.018}, "r2SCAN": {"vacuum_step_hafnia_less_silica_eV": -1.253, "slab_gap_eV": 4.282, "highest_filled_state_shares": {"Si": 0.02, "O": 0.95, "Hf": 0.0, "Tm": 0.03}, "lowest_empty_state_shares": {"Si": 0.03, "O": 0.56, "Hf": 0.31, "Tm": 0.1}, "threshold_shift_V": -0.975, "largest_force_left_eV_per_angstrom": 0.079, "dopants": {"Tm": {"effective_coordination_number": 5.15, "oxygen_bond_angstrom": 2.201, "share_of_its_oxygens_on_Si": 0.44, "share_of_its_oxygens_on_Hf": 0.44}}, "Si_O_Si_bridges": 41, "oxygens_on_one_Si": 14, "O_O_bonds": 0}, "structure_from_the_learned_potentials": {"cell_angstrom": [10.5, 10.5, 31.0], "elements": "Si O O O O O O Si O Si O O Si O Si Si O O O O O O O Si O Si Si Si O Si O O Si O Si O O O Si Si O O O O O O Si Si O O O O O O Si Si O O O O O Si Si O O O O Si O Si O Si O Hf Hf O Hf Hf Hf O O Hf Hf O O Hf Hf O Hf O O O O O O O Hf O Hf Hf O O O Hf O O O O O O Hf O O Hf O O O Hf O O O Hf O O O Hf O Hf O O O O O O O Hf Hf O Hf Hf O O O O Tm O O Tm O Tm O O O Tm O O O O Tm O Tm O O Tm Tm O Tm O O O Tm Tm Tm O", "tags": "000101010101000101100110101010011100000101101001111000110010110010111110122221212221221211212122211112212211221111111222222112211121212112212111111111111111111111111111111111", "positions_angstrom": [[4.192, 7.309, 6.538], [10.113, 2.678, 7.214], [5.676, 0.878, 5.416], [0.954, 4.124, 12.891], [7.445, 2.252, 6.921], [3.811, 8.866, 12.595], [2.158, 2.069, 6.692], [5.178, 9.486, 11.836], [2.629, 6.923, 6.31], [0.95, 1.041, 12.488], [1.363, 6.406, 8.638], [2.452, 6.227, 11.125], [7.486, 5.762, 8.872], [6.693, 7.176, 8.759], [5.198, 10.013, 6.235], [8.334, 0.297, 10.053], [8.448, 8.192, 6.671], [5.852, 3.219, 11.212], [7.484, 5.157, 10.371], [10.499, 6.681, 6.271], [5.989, 3.708, 5.548], [2.904, 3.08, 11.076], [0.07, 5.186, 10.64], [3.377, 1.341, 7.488], [0.315, 7.739, 10.702], [1.363, 6.176, 7.011], [9.399, 10.418, 17.185], [5.959, 2.256, 6.298], [4.924, 0.655, 11.963], [1.162, 3.162, 7.374], [6.44, 9.789, 7.256], [9.497, 5.72, 13.206], [1.113, 6.435, 10.252], [9.165, 10.317, 11.335], [8.837, 1.728, 7.519], [5.156, 6.067, 6.178], [8.263, 9.516, 9.074], [6.666, 4.734, 7.918], [5.213, 7.354, 9.376], [8.784, 2.407, 13.11], [4.788, 8.552, 5.632], [9.463, 4.381, 19.72], [5.025, 5.918, 10.28], [4.737, 2.256, 7.398], [3.517, 4.272, 13.354], [1.644, 3.34, 8.93], [6.424, 5.077, 6.324], [6.19, 1.664, 11.621], [6.83, 0.764, 10.467], [1.288, 9.94, 12.709], [7.312, 1.67, 12.892], [8.926, 6.031, 8.189], [8.643, 1.626, 9.126], [3.774, 10.405, 6.904], [2.424, 3.385, 12.6], [6.058, 4.873, 11.123], [4.245, 7.67, 8.135], [7.83, 5.786, 5.823], [5.093, 8.61, 10.431], [1.404, 4.589, 6.687], [6.007, 4.624, 15.696], [10.098, 4.713, 12.079], [8.938, 6.659, 6.678], [8.978, 0.225, 6.906], [1.9, 7.522, 13.669], [2.813, 1.052, 8.985], [9.071, 3.44, 11.897], [2.111, 2.184, 9.964], [1.01, 1.404, 10.899], [2.45, 9.029, 13.527], [6.524, 9.142, 12.6], [8.029, 9.513, 7.464], [3.129, 1.918, 21.204], [9.493, 1.585, 25.157], [4.245, 9.418, 24.056], [0.746, 7.979, 25.581], [5.994, 1.583, 25.158], [0.586, 8.454, 19.266], [9.493, 6.834, 25.156], [4.198, 9.728, 21.919], [2.495, 8.302, 23.764], [7.742, 9.421, 24.06], [2.494, 6.831, 25.153], [0.348, 6.641, 16.156], [0.74, 5.539, 25.523], [0.744, 4.168, 24.055], [9.539, 5.578, 21.378], [7.739, 5.541, 25.53], [0.012, 2.599, 19.303], [7.409, 3.169, 18.158], [7.745, 2.733, 25.584], [5.768, 9.726, 15.518], [5.994, 3.054, 23.768], [7.127, 7.432, 15.008], [7.745, 7.982, 25.584], [4.243, 7.98, 25.582], [7.742, 4.171, 24.058], [8.183, 9.379, 17.5], [7.792, 8.204, 19.279], [5.98, 10.39, 21.328], [7.7, 4.35, 21.877], [2.494, 3.051, 23.763], [4.242, 2.73, 25.582], [2.425, 0.092, 21.374], [7.739, 0.292, 25.532], [9.482, 0.332, 23.573], [4.017, 2.194, 16.22], [1.991, 7.132, 18.311], [0.746, 2.73, 25.582], [2.489, 0.327, 23.571], [2.532, 3.742, 21.279], [4.65, 6.988, 20.622], [0.367, 6.773, 20.525], [5.91, 5.744, 21.423], [6.051, 4.663, 19.773], [6.087, 9.187, 19.73], [8.715, 3.302, 14.455], [0.744, 9.418, 24.056], [9.492, 8.306, 23.768], [5.989, 0.331, 23.572], [0.74, 0.289, 25.525], [4.244, 4.169, 24.055], [2.49, 5.577, 23.571], [7.789, 9.799, 21.938], [1.684, 3.855, 19.453], [5.994, 6.831, 25.157], [5.988, 5.58, 23.57], [3.839, 7.773, 19.009], [8.992, 1.983, 20.675], [7.798, 6.78, 20.829], [4.244, 0.288, 25.528], [9.389, 9.385, 19.938], [5.995, 8.304, 23.769], [10.482, 3.626, 17.24], [9.481, 5.581, 23.571], [7.348, 3.122, 20.174], [9.591, 0.217, 21.436], [9.493, 3.055, 23.768], [2.494, 1.582, 25.155], [5.524, 7.782, 16.195], [4.243, 5.538, 25.527], [8.598, 5.291, 16.149], [2.466, 9.21, 19.805], [0.661, 4.213, 21.95], [6.491, 5.107, 17.688], [2.187, 5.041, 15.878], [2.667, 9.648, 14.971], [3.77, 6.436, 12.702], [9.57, 7.199, 18.436], [3.991, 4.064, 15.486], [9.312, 8.653, 14.334], [4.534, 6.396, 17.583], [0.726, 9.602, 21.972], [8.961, 7.528, 16.305], [6.138, 1.671, 20.619], [5.96, 5.474, 12.611], [4.275, 6.937, 14.873], [6.982, 7.178, 17.703], [8.671, 2.721, 16.572], [4.297, 4.457, 21.909], [9.98, 8.632, 12.312], [0.802, 1.059, 20.359], [0.246, 9.504, 17.424], [4.039, 0.194, 16.151], [0.146, 4.824, 15.183], [4.121, 8.928, 17.377], [7.54, 9.753, 14.351], [10.049, 1.388, 13.225], [2.127, 1.893, 13.238], [8.852, 0.64, 15.797], [0.474, 5.512, 18.315], [7.414, 5.418, 14.308], [2.379, 7.183, 16.011], [9.578, 1.281, 18.078]]}, "structure_after_r2SCAN": {"cell_angstrom": [10.5, 10.5, 31.0], "elements": "Si O O O O O O Si O Si O O Si O Si Si O O O O O O O Si O Si Si Si O Si O O Si O Si O O O Si Si O O O O O O Si Si O O O O O O Si Si O O O O O Si Si O O O O Si O Si O Si O Hf Hf O Hf Hf Hf O O Hf Hf O O Hf Hf O Hf O O O O O O O Hf O Hf Hf O O O Hf O O O O O O Hf O O Hf O O O Hf O O O Hf O O O Hf O Hf O O O O O O O Hf Hf O Hf Hf O O O O Tm O O Tm O Tm O O O Tm O O O O Tm O Tm O O Tm Tm O Tm O O O Tm Tm Tm O", "tags": "000101010101000101100110101010011100000101101001111000110010110010111110122221212221221211212122211112212211221111111222222112211121212112212111111111111111111111111111111111", "positions_angstrom": [[4.192, 7.309, 6.538], [10.113, 2.678, 7.214], [5.676, 0.878, 5.416], [0.764, 4.187, 12.806], [7.445, 2.252, 6.921], [3.621, 8.955, 12.463], [2.158, 2.069, 6.692], [5.017, 9.548, 11.749], [2.629, 6.923, 6.31], [0.75, 1.118, 12.405], [1.363, 6.406, 8.638], [2.314, 6.15, 11.115], [7.486, 5.762, 8.872], [6.693, 7.176, 8.759], [5.198, 10.013, 6.235], [8.298, 0.3, 10.05], [8.448, 8.192, 6.671], [5.741, 3.243, 11.091], [7.406, 5.204, 10.385], [10.499, 6.681, 6.271], [5.989, 3.708, 5.548], [2.834, 3.086, 11.104], [-0.078, 5.228, 10.521], [3.377, 1.341, 7.488], [0.269, 7.787, 10.628], [1.363, 6.176, 7.011], [9.191, 10.669, 16.975], [5.959, 2.256, 6.298], [4.776, 0.717, 11.801], [1.162, 3.162, 7.374], [6.44, 9.789, 7.256], [9.327, 5.866, 13.02], [1.018, 6.448, 10.214], [9.067, 10.308, 11.364], [8.837, 1.728, 7.519], [5.156, 6.067, 6.178], [8.263, 9.516, 9.074], [6.666, 4.734, 7.918], [5.213, 7.354, 9.376], [8.61, 2.514, 13.01], [4.788, 8.552, 5.632], [9.179, 4.706, 19.499], [4.932, 5.912, 10.188], [4.737, 2.256, 7.398], [3.293, 4.354, 13.383], [1.644, 3.34, 8.93], [6.424, 5.077, 6.324], [6.072, 1.692, 11.496], [6.774, 0.786, 10.391], [1.097, 10.031, 12.592], [7.151, 1.73, 12.813], [8.926, 6.031, 8.189], [8.643, 1.626, 9.126], [3.774, 10.405, 6.904], [2.252, 3.442, 12.585], [5.938, 4.884, 11.041], [4.245, 7.67, 8.135], [7.83, 5.786, 5.823], [5.017, 8.611, 10.396], [1.404, 4.589, 6.687], [5.83, 4.725, 15.572], [9.932, 4.777, 11.957], [8.938, 6.659, 6.678], [8.978, 0.225, 6.906], [1.616, 7.655, 13.49], [2.813, 1.052, 8.985], [8.91, 3.504, 11.77], [2.086, 2.185, 9.959], [0.894, 1.465, 10.821], [2.253, 9.127, 13.363], [6.345, 9.241, 12.539], [8.029, 9.513, 7.464], [2.833, 2.218, 20.98], [9.189, 1.922, 24.926], [3.941, 9.755, 23.824], [0.442, 8.316, 25.349], [5.69, 1.92, 24.926], [0.311, 8.737, 19.127], [9.189, 7.171, 24.924], [3.901, 10.032, 21.703], [2.191, 8.638, 23.532], [7.439, 9.758, 23.828], [2.191, 7.168, 24.922], [0.064, 6.849, 15.988], [0.437, 5.875, 25.291], [0.44, 4.504, 23.823], [9.243, 5.879, 21.158], [7.435, 5.878, 25.298], [-0.282, 2.896, 19.092], [7.147, 3.372, 18.031], [7.441, 3.07, 25.352], [5.529, 9.922, 15.334], [5.69, 3.39, 23.536], [6.867, 7.559, 14.854], [7.441, 8.319, 25.352], [3.94, 8.316, 25.35], [7.439, 4.508, 23.826], [7.952, 9.649, 17.26], [7.516, 8.521, 19.086], [5.677, 10.682, 21.104], [7.407, 4.658, 21.675], [2.19, 3.388, 23.531], [3.938, 3.067, 25.35], [2.134, 0.391, 21.138], [7.435, 0.628, 25.3], [9.178, 0.668, 23.341], [3.705, 2.418, 16.141], [1.708, 7.383, 18.148], [0.443, 3.066, 25.35], [2.186, 0.664, 23.34], [2.237, 4.036, 21.08], [4.408, 7.335, 20.434], [0.093, 7.09, 20.386], [5.635, 6.057, 21.202], [5.805, 4.971, 19.567], [5.822, 9.529, 19.484], [8.507, 3.492, 14.293], [0.441, 9.754, 23.824], [9.189, 8.642, 23.536], [5.685, 0.667, 23.34], [0.437, 0.625, 25.293], [3.94, 4.505, 23.823], [2.187, 5.914, 23.339], [7.492, 10.111, 21.71], [1.394, 4.15, 19.263], [5.69, 7.168, 24.925], [5.684, 5.917, 23.338], [3.551, 8.001, 18.8], [8.697, 2.293, 20.462], [7.504, 7.099, 20.625], [3.941, 0.625, 25.296], [9.104, 9.704, 19.712], [5.691, 8.641, 23.537], [10.228, 3.834, 17.063], [9.178, 5.918, 23.339], [7.026, 3.387, 20.02], [9.292, 0.53, 21.209], [9.19, 3.392, 23.536], [2.19, 1.918, 24.923], [5.269, 7.979, 15.998], [3.94, 5.874, 25.295], [8.336, 5.463, 16.087], [2.211, 9.497, 19.584], [0.35, 4.511, 21.73], [6.371, 5.363, 17.513], [1.902, 5.285, 15.824], [2.469, 9.706, 14.826], [3.636, 6.465, 12.638], [9.305, 7.486, 18.288], [3.745, 4.342, 15.542], [9.087, 8.838, 14.282], [4.298, 6.581, 17.408], [0.428, 9.905, 21.73], [8.686, 7.746, 16.172], [5.786, 1.971, 20.432], [5.766, 5.478, 12.526], [3.991, 7.06, 14.746], [6.711, 7.486, 17.529], [8.375, 2.949, 16.413], [3.999, 4.782, 21.675], [9.887, 8.529, 12.323], [0.506, 1.362, 20.151], [0.022, 9.749, 17.229], [3.788, 0.405, 15.972], [-0.043, 4.988, 15.062], [3.823, 9.106, 17.154], [7.364, 10.008, 14.222], [9.866, 1.506, 13.142], [1.92, 1.951, 13.205], [8.647, 0.901, 15.589], [0.194, 5.776, 18.112], [7.211, 5.544, 14.193], [2.085, 7.466, 15.869], [9.321, 1.522, 17.886]]}, "notes_on_the_results": {"known_limit": "Where our DFT code holds a lanthanide's 4f shell in the core, it uses pslibrary's PAW files with an added f projector. That projector was set by agreement with VASP, so a repeat in VASP isn't wholly independent. "}, "run_times": ["melt and quench of 2 cells with the learned potential PET-MAD, 64 runs (174 atoms): 3,238 to 5,021 s each on 4 vCPUs (AMD EPYC).", "r²SCAN relaxation in our DFT code, 128 runs (174 atoms): 156 to 1,093 s each on 16 vCPUs (AMD EPYC, Intel Xeon).", "HSE06 single point in our DFT code, 4 runs (174 atoms): 609 to 1,750 s each on 16 vCPUs (AMD EPYC, Intel Xeon)."]}